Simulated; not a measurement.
{"formula": "InCr5Se8", "space_group": "C2/m", "property": "band gap and magnetic moments under pressure", "method": {"name": "r²SCAN, from cells of slightly less and more volume with the shape and atoms relaxed, at 0 K", "program": "dft", "known_error": "In our tests of r²SCAN on nine mostly stiff crystals without moments, the gap's dE/d ln V was on average 1.0 eV from the measured one and its dE/dP 7 meV per GPa, though a soft crystal's error per GPa can be many times that, and those tests say nothing of a magnet's slopes."}, "notes": ["The remaining notes are on the crystal's structure and ground state.", "r²SCAN can choose the wrong magnetic order, or give one to a crystal that really has none."], "caution": "Some of these results are doubtful; see the notes after them.", "values": {"gap_slope_with_pressure_meV_per_GPa": -61.5, "gap_slope_with_log_volume_eV": 3.1, "least_direct_gap_slope_with_log_volume_eV": 0.98, "log_moment_slope_with_log_volume": 0.38, "hydrostatic_bulk_modulus_GPa": 50.5}, "structure": {"cell": {"a": 18.967, "b": 3.658, "c": 9.061, "beta": 105.39}, "sites": [["In", "2a", 0, 0, 0], ["Cr", "2d", 0, 0.5, 0.5], ["Cr", "4i", 0.1575, 0, 0.4731], ["Cr", "4i", 0.2044, 0, 0.8342], ["Se", "4i", 0.0762, 0, 0.6513], ["Se", "4i", 0.2622, 0, 0.3446], ["Se", "4i", 0.33, 0, 0.0104], ["Se", "4i", 0.4172, 0, 0.6797]], "relaxed_in": "r²SCAN", "starting_structure": "a calculated one from the Materials Project"}, "ground_state": {"method": "r²SCAN", "program": "dft", "energy_above_hull_meV_per_atom": 16, "band_gap_eV": 0.38, "magnetic_order": "ferromagnetic"}, "notes_on_the_results": {"notes": ["With 1% less and more volume (steps of 0.01 in ln V), and the shape and atoms relaxed, in the same magnetic order, the pressure changes by +0.52 and −0.49 GPa, which is a bulk modulus of 50.5 GPa. Each 1% of volume changes a by 0.35%, b by 0.24% and c by 0.49%, and the angles too.", "The r²SCAN gap changes by −32 meV when squeezed and by +30 meV when stretched, so dE/d ln V is 3.10 eV and dE/dP is −61.5 meV per GPa.", "The least direct gap changes by −10 meV when squeezed and by +10 meV when stretched, so its dE/d ln V is 0.98 eV and its dE/dP is −19.5 meV per GPa.", "The integral of the spin density's size, which is 1.27 μB per atom, changes by −0.38% when squeezed and by +0.39% when stretched, so d ln m/d ln V is 0.38. The net moment doesn't change.", "A slope of under 1 eV in the volume is within the method's error, so even its sign is unsure.", "The remaining notes are on the crystal's structure and ground state.", "The gap depends on the magnetic order: on the k-points of the final runs in r²SCAN, an order with opposed spins at +3.7 meV per Cr has a gap about 0.4 eV wider than the given order's.", "Without a U, the gap in r²SCAN of a compound with moments on an open d shell can be several times too narrow."]}, "run_times": {"this_property": ["r²SCAN relaxation in a fixed cell, 7 runs (14 atoms, 144 k-points, spin-polarised): from 38 s (3 steps) to 1.9 min (4 steps) on 16 vCPUs (Intel Xeon), summing to 7.8 min.", "r²SCAN single point with band energies, 3 runs (14 atoms, 144 k-points, bands at 49 k-points, spin-polarised): 43 to 72 s each on 16 vCPUs (Intel Xeon), summing to 2.9 min.", "Together these used 2.8 vCPU-hours."]}}